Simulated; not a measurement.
{"formula": "BaSrTi2O6", "space_group": "P4/mmm", "property": "surface energy and band edges", "of": {"face": "(0 0 1)", "terminations": ["BaO, with TiO2 at 2.03 Å beneath it as cut", "TiO2, with SrO at 1.92 Å beneath it as cut"]}, "method": {"name": "r²SCAN on a slab, with HSE06 for the band edges that are marked so", "program": "dft", "known_error": "In our tests on ten faces, ionisation energies were on average 0.4 eV off in HSE06 and 0.8 in r²SCAN, and up to 1.1 and 1.7 too low (MgO), and seven faces' affinities 0.3 and 0.4 eV off on average, and up to 0.9 and 1.2; the surface energy is untested."}, "notes": ["The band edges are the crystal's own, and leave out the face's states in the gap, which either side may hold.", "The cut breaks 25.6 Ba–O (2.84 Å) and 6.4 Ti–O (2.01 Å) bonds per nm², for the two new faces together.", "The slab's two sides differ, so its energy and stress are their means, and any pair of numbers is in the order of the terminations.", "The slab is bare and stoichiometric. A learned potential (PET-OMat) chose its cut and starting positions, from which r²SCAN relaxed it, with its middle held. A reconstruction may have been missed.", "The remaining notes are on the crystal's structure and ground state.", "The gap in r²SCAN is typically 20 to 30% too narrow, by our tests."], "structure": {"cell": {"a": 3.951, "c": 7.899}, "sites": [["Ba", "1a", 0, 0, 0], ["Sr", "1b", 0, 0, 0.5], ["Ti", "2h", 0.5, 0.5, 0.2551], ["O", "1c", 0.5, 0.5, 0], ["O", "1d", 0.5, 0.5, 0.5], ["O", "4i", 0, 0.5, 0.2583]], "relaxed_in": "r²SCAN", "starting_structure": "a calculated one from the Alexandria database", "slab": {"atoms": 30, "thickness_A": 23.7, "surface_cell": {"a": 3.95, "b": 3.95, "gamma": 90.0}}}, "values": {"mean_surface_energy_J_per_m2": 1.11, "ionisation_energy_eV": [2.98, 6.62], "electron_affinity_eV": [0.77, 4.4], "ionisation_energy_hse06_eV": [3.63, 7.24], "electron_affinity_hse06_eV": [0.36, 3.97], "filled_surface_states_above_valence_top_eV": 1.03, "mean_tensile_surface_stress_averaged_over_directions_N_per_m": 2.4, "outer_atoms_move_out_from_slab_middle_A": [{"Ba": -0.08, "O": -0.04}, {"O": 0.0, "Ti": -0.11}]}, "ground_state": {"method": "r²SCAN", "program": "dft", "energy_above_hull_meV_per_atom": 5, "magnetic_order": "none"}, "run_times": {"this_property": ["The learned potential PET-OMat, first guess at the structure, which DFT may not use (10 atoms): 8 s on 4 vCPUs (Intel Xeon).", "The learned potential PET-OMat, screening and relaxations of candidate slabs, 3 runs (at most 128 atoms): from 51 s (1 face) to 7.4 min (12 faces) on 16 vCPUs, summing to 9.8 min.", "r²SCAN single point, 10 runs: from 4 s (10 atoms, 126 k-points) to 40 s (30 atoms, 36 k-points, cell with vacuum) on 4 vCPUs, summing to 3.0 min.", "r²SCAN single point, 7 runs (cell with vacuum): from 21 s (50 atoms, 18 k-points) to 72 s (100 atoms, 9 k-points) on 16 vCPUs (AMD EPYC), summing to 4.5 min.", "r²SCAN single point (60 atoms, 9 k-points, cell with vacuum): 4 s on one H100 GPU.", "r²SCAN relaxation in a fixed cell, 2 runs (cell with vacuum): 4 s (20 atoms, 25 k-points, 5 steps) and 6 s (60 atoms, 6 k-points, 9 steps) on one H100 GPU.", "r²SCAN relaxation in a fixed cell, 6 runs (cell with vacuum): from 17 s (30 atoms, 15 k-points, 6 steps) to 3.0 min (100 atoms, 6 k-points, 11 steps) on 16 vCPUs (AMD EPYC), summing to 8.1 min.", "r²SCAN single point with band energies, 4 runs (cell with vacuum): from 20 s (30 atoms, 36 k-points, bands at 23 k-points) to 2.1 min (100 atoms, 9 k-points, bands at 16 k-points) on 16 vCPUs (AMD EPYC), summing to 5.4 min.", "r²SCAN single point with band energies (10 atoms, 64 k-points, bands at 1 k-point): 9 s on 4 vCPUs (AMD EPYC).", "HSE06 single point (10 atoms, 64 k-points): 9 s on 16 vCPUs (AMD EPYC).", "HSE06 single point, 4 runs (cell with vacuum): from 57 s (20 atoms, 16 k-points) to 70 min (60 atoms, 4 k-points) on 16 vCPUs, summing to 2.4 h.", "Together these used 46 vCPU-hours and 13 s of an H100.", "These runs were for 4 cuts of its faces together."]}}